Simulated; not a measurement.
{"formula": "ScMgZrPd", "space_group": "P4mm", "property": "orbital make-up of the electronic states", "method": {"name": "r²SCAN, with Löwdin's projections of the states", "program": "our DFT code", "known_error": "In our tests on 61 crystals, our DFT code and VASP agreed within 0.05 eV on a centre and 1 point on a share nine times in ten, but another choice of orbitals often changes a share by 10 to 60% of itself, and typically moves a centre by 0.1 eV, or by 0.3 for an early metal's d and 0.7 for a metal's p."}, "notes": ["Our DFT code projects the states on free atoms' orbitals, made orthogonal by Löwdin's method, and our own script averages over energy, so counts and shares are approximate.", "A shell's centre is the mean energy of the middle 80% of its filled states, over all its element's atoms, and its marks are the means around their 10% and 90% points. Its count includes its share of the bonds, so a formally empty shell has one too.", "Energies are from the Fermi level, and states are counted down to −12 eV, or −17 for Sc 3d and Zr 4d. A shell may have gaps between its marks, so its centre is a mean and needn't be a level. Weight in a distant band can pull a mark far out, and the centre too.", "Densities of states are of both spins, and are converged to about 5%, except beside narrow peaks and in dips. Those at the Fermi level are averaged over about 0.1 eV, so beside a steep edge they take in its tail.", "The rest of the states lies in shells that aren't named, such as most elements' outer s, or in no orbital, as between the atoms. Most metals' empty p shells aren't projected on, so their neighbours' counts and shares take in part of that weight.", "The d shell of Sc is wide enough to take in part of the neighbours' states, so its weight in the filled states and at the Fermi level can be too high."], "structure": {"cell": {"a": 3.277, "c": 7.4}, "sites": [["Sc", "1a", 0, 0, 0], ["Mg", "1a", 0, 0, 0.4214], ["Zr", "1b", 0.5, 0.5, 0.7146], ["Pd", "1b", 0.5, 0.5, 0.2155]], "relaxed_in": "r²SCAN", "starting_structure": "a calculated one from the Alexandria database"}, "values": {"filled_shells": {"Sc 3d": {"electrons_per_atom": 1.8, "centre_eV": -1.41, "lower_mark_eV": -3.8, "upper_mark_eV": -0.1}, "Zr 4d": {"electrons_per_atom": 3.3, "centre_eV": -0.95, "lower_mark_eV": -2.5, "upper_mark_eV": -0.2}, "Pd 4d": {"electrons_per_atom": 9.5, "centre_eV": -3.44, "lower_mark_eV": -4.3, "upper_mark_eV": -2.4}}, "states_at_the_fermi_level_per_eV_per_atom": 0.94, "mean_states_per_eV_per_atom_in_ranges_from_the_fermi_level": {"−1.5 to 0 eV": 0.86, "−0.3 to 0 eV": 0.98, "0 to 0.3 eV": 0.73, "0 to 1.5 eV": 0.66}, "shares_at_the_fermi_level_percent": {"Zr 4d": 42, "Sc 3d": 27, "Pd 4d": 2, "the rest": 28}, "states_at_the_fermi_level_per_eV_per_atom_of_its_element": {"Sc 3d": 1.02, "Zr 4d": 1.6, "Pd 4d": 0.094}}, "ground_state": {"method": "r²SCAN", "program": "our DFT code", "energy_above_hull_meV_per_atom": 81, "magnetic_order": "none"}, "notes_on_the_results": {"notes": ["Within 1.5 eV of the Fermi level the density of states, per eV and atom and averaged over about 0.1 eV, is highest (1.22) at −0.95 eV. It stays above half of that from −1.23 to +0.23 eV. Within 1.5 eV of the Fermi level it is lowest (0.42) at the lower end of that range."]}, "run_times": {"this_property": ["Our DFT code, r²SCAN single point with density of states (4 atoms, 605 k-points, 3,600-point k-mesh for the density of states): 31 s on 4 vCPUs (AMD EPYC)."]}}